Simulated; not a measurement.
{"formula": "FeCo8", "space_group": "I4/mmm", "property": "electric field gradients and quadrupole couplings", "method": {"name": "r²SCAN", "program": "dft", "known_error": "In our tests on 74 crystals, none a known magnet or with a U, 83 quadrupole couplings lay typically 10% from the measured ones, but small ones can be far off, and in four salts with nearly degenerate d orbitals Fe's Mössbauer splittings were mostly 1.6 to 3 times too large."}, "notes": ["The gradients are for atoms at rest. Vzz is the tensor's principal value of largest size. A coupling is the size of eQVzz/h, for the isotope's tabulated quadrupole moment Q (Stone, IAEA, INDC(NDS)-0833, 2021). A site's number counts its element's sites in the structure's order.", "The gradients are those of the magnetic state, whose order, uneven filling of the orbitals or slight distortion can give a site a gradient or an asymmetry that the structure's symmetry forbids. Where it makes a site's atoms differ, the largest is given. An NQR line leaves out the hyperfine field of that order, which would split it.", "The remaining notes are on the crystal's structure and ground state.", "r²SCAN puts the magnetic metals Cr, Fe and Co too low in energy beside many of their compounds, so one that has been made can seem unstable, most of all where that element is among its competing phases.", "r²SCAN can give a metal moments that are too large, or that the real one lacks, and can choose the wrong order."], "caution": "Some of these results are doubtful; see the notes after them.", "values": {"sites": {"Fe": {"Vzz_1e21_V_per_m2": 0.18, "asymmetry": 0.0}, "Co1": {"Vzz_1e21_V_per_m2": 0.84, "asymmetry": 0.03, "Vzz_axis": "at right angles to c", "isotope": "59Co", "quadrupole_coupling_size_MHz": 8.52, "highest_NQR_line_MHz": 1.83}, "Co2": {"Vzz_1e21_V_per_m2": 0.4, "asymmetry": 0.56, "Vzz_axis": "along c", "isotope": "59Co", "quadrupole_coupling_size_MHz": 4.07, "highest_NQR_line_MHz": 0.844}}}, "structure": {"cell": {"a": 7.482, "c": 3.523}, "sites": [["Fe", "2a", 0, 0, 0], ["Co", "8h", 0.3308, 0.3308, 0], ["Co", "8i", 0.3369, 0, 0]], "relaxed_in": "r²SCAN", "starting_structure": "a calculated one from the Open Quantum Materials Database"}, "ground_state": {"method": "r²SCAN", "program": "dft", "energy_above_hull_meV_per_atom": 44, "magnetic_order": "ferromagnetic"}, "notes_on_the_results": {"notes": ["By Löwdin's projections, Co1's d orbitals hold 7.76 electrons, and dxy + dx²−y² − (dxz + dyz)/2 − dz² is +0.03, with z along the axis of Vzz; Co2's d orbitals hold 7.77 electrons, and dxy + dx²−y² − (dxz + dyz)/2 − dz² is +0.01, with z along the axis of Vzz. These counts move charge from anions to cations, so they compare only between sites with like neighbours, and to about 0.03 electron. A positive imbalance makes Vzz more positive, but uneven p orbitals, which aren't counted, often outweigh it.", "At Fe, a coarser mesh of k-points may change the gradient by up to a quarter, or by 0.04 × 10²¹ V/m² where it is small."]}, "run_times": {"this_property": ["r²SCAN single point with electric field gradients, 2 runs (9 atoms, spin-polarised): 27 s (2,187 k-points) and 93 s (3,993 k-points) on 16 vCPUs (AMD EPYC).", "r²SCAN single point (9 atoms, 1,029 k-points, spin-polarised): 59 s on 4 vCPUs (AMD EPYC).", "Together these used 36 vCPU-minutes."]}}